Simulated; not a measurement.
{"formula": "MgSnSb2", "space_group": "I-42d", "property": "effective masses", "method": {"name": "r²SCAN+rVV10 without spin–orbit coupling or phonons, as the bare bands' conductivity masses, averaged over each edge's carriers at 300 K", "program": "The DFT code and BoltzTraP2 26.3.1", "known_error": "In our tests against HSE06 with spin–orbit coupling, r²SCAN's mean masses were 8% off for the electrons of 12 semiconductors and 13% off for the holes of nine, which were mostly too light."}, "notes": ["A carrier's mass is the harmonic mean over directions.", "The distance to the next band is the least at one k-point, among the states within 0.1 eV of the edge.", "Spin–orbit coupling on its heavy atoms can change the masses markedly.", "The remaining notes are on the crystal's structure and ground state.", "Without spin–orbit coupling, a narrow gap in r²SCAN+rVV10 of a compound of Sb, Te, Hg or Tl can be too wide as well as too narrow.", "With spin–orbit coupling a gap in r²SCAN+rVV10 is usually too narrow, so it needn't be nearer the real one than the gap without."], "values": {"electron_mass_mₑ": 0.1, "electron_masses_by_direction_mₑ": {"in the ab plane": 0.11, "along c": 0.1}, "electron_density_of_states_mass_mₑ": 0.097, "effective_density_of_conduction_states_at_300_K_per_cm3": 7.6e+17, "conduction_bottom_at": "Γ", "distance_to_the_next_conduction_band_eV": 0.55, "hole_mass_mₑ": 0.39, "hole_masses_by_direction_mₑ": {"in the ab plane": 0.42, "along c": 0.34}, "hole_density_of_states_mass_mₑ": 0.51, "effective_density_of_valence_states_at_300_K_per_cm3": 9e+18, "valence_top_at": "Γ", "distance_to_the_next_valence_band_eV": 0.01}, "structure": {"cell": {"a": 6.538, "c": 12.846}, "sites": [["Mg", "4a", 0, 0, 0], ["Sn", "4b", 0, 0, 0.5], ["Sb", "8d", 0.249, 0.25, 0.125]], "relaxed_in": "r²SCAN+rVV10", "starting_structure": "a calculated one, made by putting other elements into a structure from the Materials Project or the Crystallography Open Database and relaxing it with the learned potential PET-OMat"}, "ground_state": {"method": "r²SCAN+rVV10", "program": "dft", "energy_above_hull_meV_per_atom": 23, "magnetic_order": "none"}, "run_times": {"this_property": ["r²SCAN+rVV10 single point with band energies (8 atoms, 75 k-points, bands at 27 k-points): 40 s on 4 vCPUs (Intel Xeon).", "r²SCAN+rVV10 single point with band energies, 5 runs (8 atoms, 75 k-points): from 13 s (bands at 133 k-points) to 47 s (bands at 320 k-points) on 16 vCPUs, summing to 2.5 min.", "BoltzTraP2, band interpolation and Boltzmann transport (8 atoms, 5 bands, 633 irreducible k-points): 12 s on 4 vCPUs (AMD EPYC).", "Together these used 44 vCPU-minutes."]}}